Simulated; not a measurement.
{"formula": "AgGeNbO5", "space_group": "C2/c", "property": "surface energy and band edges", "of": {"face": "(0 0 1)", "terminations": ["half a plane of O, with half a plane of O at 0.17 Å and Nb at 0.77 Å beneath it as cut", "half a plane of O, with half a plane of O at 0.17 Å and AgGeO at 1.09 Å beneath it as cut"]}, "method": {"name": "r²SCAN on a slab", "program": "dft"}, "notes": ["The cut isn't flat, but goes round some atoms.", "The cut breaks 8.0 Ag–O (2.52 to 2.76 Å), 6.4 Nb–O (1.95 to 2.02 Å) and 3.2 Ge–O (1.75 Å) bonds per nm², for the two new faces together.", "The slab's two sides differ, so its energy and stress are their means, and any pair of numbers is in the order of the terminations.", "The slab is bare and stoichiometric. A learned potential (PET-OMat) chose its cut.", "The remaining notes are on the crystal's structure and ground state.", "r²SCAN puts Cu's and Ag's filled d levels too high, so such a compound's gap is typically 0.8 to 1.5 eV too narrow, and can close."], "caution": "Some of these results are doubtful; see the notes after them.", "values": {"mean_surface_energy_J_per_m2": null, "ionisation_energy_eV": null, "electron_affinity_eV": null}, "structure": {"cell": {"a": 6.872, "b": 9.044, "c": 7.458, "beta": 114.95}, "sites": [["Ag", "4e", 0, 0.3287, 0.25], ["Ge", "4e", 0, 0.6853, 0.25], ["Nb", "4a", 0, 0, 0], ["O", "4e", 0, 0.0629, 0.25], ["O", "8f", 0.0988, 0.2029, 0.6147], ["O", "8f", 0.1987, 0.4327, 0.9109]], "relaxed_in": "r²SCAN", "starting_structure": "a calculated one from the Alexandria database", "slab": {"atoms": 96, "thickness_A": 20.3, "surface_cell": {"a": 5.68, "b": 11.36, "gamma": 74.5}}}, "ground_state": {"method": "r²SCAN", "program": "dft", "energy_above_hull_meV_per_atom": 25, "magnetic_order": "none"}, "notes_on_the_results": {"notes": ["As cut, the slab has an electric field inside, from a polar cut or from charge that passes between its sides, and it wasn't relaxed. Another termination of this face needn't have one. Such a field tilts a slab's levels, and makes its energy depend on its thickness. So its figures are unreliable, and none is given as a value."], "on_the_method": {"known_error": "None applies, since it gives no value."}}, "run_times": {"this_property": ["The learned potential PET-OMat, first guess at the structure, which DFT may not use (16 atoms): 13 s on 4 vCPUs (AMD EPYC).", "The learned potential PET-OMat, screening and relaxations of candidate slabs, 4 runs (at most 128 atoms): from 3.2 min (1 face) to 23 min (15 faces) on 16 vCPUs (AMD EPYC), summing to 36 min.", "r²SCAN relaxation in a fixed cell, 4 runs (cell with vacuum): from 31 s (64 atoms, 6 k-points, 10 steps) to 84 s (96 atoms, 6 k-points, 12 steps) on 16 vCPUs, summing to 3.5 min.", "r²SCAN single point, 17 runs: from 5 s (32 atoms, 30 k-points) to 9.2 min (128 atoms, 35 k-points, cell with vacuum) on 16 vCPUs, summing to 24 min.", "r²SCAN single point, 3 runs (16 atoms): from 18 s to 24 s (both of those: 60 k-points) on 4 vCPUs (Intel Xeon), summing to 61 s.", "r²SCAN single point with band energies, 2 runs (cell with vacuum): 35 s (64 atoms, 12 k-points, bands at 29 k-points) and 99 s (96 atoms, 9 k-points, bands at 14 k-points) on 16 vCPUs.", "r²SCAN single point with band energies, 2 runs (16 atoms, 45 k-points, bands at 1 k-point): 11 to 13 s each on 4 vCPUs (Intel Xeon).", "HSE06 single point with band energies (16 atoms, 45 k-points, bands at 3 k-points): 16 s on 16 vCPUs (AMD EPYC).", "HSE06 single point, 2 runs (cell with vacuum): 52 s (64 atoms, 4 k-points) and 1.8 min (48 atoms, 6 k-points) on 16 vCPUs.", "Together these used 18 vCPU-hours.", "These runs were for 5 cuts of its faces together."]}}